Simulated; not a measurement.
{"formula": "CuTaS3", "space_group": "Pnma", "property": "Bader charges", "method": {"name": "r²SCAN, with Bader's analysis of the density", "program": "our DFT code", "known_error": "In our tests on over 100 crystals, our DFT code's and VASP's mean charges of an element differed by 0.01 e in the median, and by about 0.3 e at most, in perchlorates, where our DFT code's match a calculation with all the electrons."}, "notes": ["Sites are numbered by element in the order of the structure's list, and are given only where an element's atoms differ by 0.05 e or more.", "A Bader charge is not an oxidation state: in a salt it's usually smaller, and in an alloy it also counts how the atoms share the space.", "Our own script averages the atoms' charges, and gives any maximum of the density on a bond between two like atoms of a non-metal or metalloid to those atoms.", "The values leave out spin–orbit coupling.", "The remaining notes are on the crystal's structure and ground state.", "r²SCAN puts Cu's and Ag's filled d levels too high, so such a compound's gap is typically 0.6 to 1.1 eV too narrow, and can close."], "structure": {"cell": {"a": 9.555, "b": 3.509, "c": 11.871}, "sites": [["Cu", "4c", 0.2289, 0.25, 0.2138], ["Ta", "4c", 0.3937, 0.25, 0.8679], ["S", "4c", 0.2765, 0.25, 0.4011], ["S", "4c", 0.4196, 0.25, 0.0985], ["S", "4c", 0.4164, 0.25, 0.6765]], "relaxed_in": "r²SCAN", "starting_structure": "a measured one from the Crystallography Open Database"}, "values": {"mean_charges_e": {"Cu": 0.52, "Ta": 2.1, "S": -0.87}, "charges_of_unlike_sites_e": {"S1": -0.86, "S2": -1.02, "S3": -0.74}, "mean_basin_volumes_Å3": {"Cu": 12.7, "Ta": 12.1, "S": 24.9}}, "ground_state": {"method": "r²SCAN", "program": "our DFT code", "energy_above_hull_meV_per_atom": 0, "magnetic_order": "none"}, "run_times": {"this_property": ["Our DFT code, r²SCAN single point with Bader charges (20 atoms, 96 k-points): 33 s on 4 vCPUs (AMD EPYC)."]}}